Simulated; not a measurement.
{"formula": "Ag2GeTe2S", "space_group": "Cmc2_1", "property": "point defect", "of": {"defect": "N on Te's site"}, "method": {"name": "DD-RSH-CAM supercell at one k-point, with the atoms held where r²SCAN+rVV10 left them after a search in PBEsol, and corrected for its size", "program": "VASP 6.6.1, with our DFT code for the band gap and the permittivities, and pydefect 0.10.1 for the correction", "known_error": "Four deep acceptors' levels were 0.4 to 1.2 eV deeper than measured."}, "notes": ["Those differ slightly, which adds to the error of any difference between the runs, and can by itself fail a check.", "Charges from +1 to −1 were calculated, in a supercell of 48 atoms whose images lie 10.0 Å apart. There, at one mean-value k-point, away from Γ, VASP relaxed eight defect structures with PBEsol, and then, with r²SCAN+rVV10, the best at each charge that the defect held. A relaxation stops, often at its first step in the second functional, once it is predicted to gain under 4 meV more in the first or 8 meV in the second, and that gain is counted. One that runs out of steps may have up to 50 meV left. The size correction (after Kumagai and Oba) uses a static permittivity of 12.4 to 16.2 by axis, from our DFT code's perturbation theory with r²SCAN. That functional gives this crystal a direct gap of only 0.48 eV, so the permittivity is a rough one, from a coarse k-mesh that avoids the points of high symmetry.", "Only the nearest neighbours are listed, so longer bonds may be left out.", "A shallow level's depth isn't the hybrid's own, since the model takes its mass and permittivity from the study in r²SCAN.", "The remaining notes are on the crystal's structure and ground state.", "r²SCAN+rVV10 puts Cu's and Ag's filled d levels too high, so such a compound's gap is typically 0.6 to 1.1 eV too narrow, and can close."], "caution": "Some of these results are doubtful; see the notes after them.", "values": {"host_band_gap_eV": 0.79, "stable_charges": [0, -1], "transition_levels": [{"charges": "0/-1", "above_valence_band_eV": 0.05, "below_conduction_band_eV": 0.74, "kind": "shallow acceptor"}]}, "structure": {"cell": {"a": 13.102, "b": 7.352, "c": 6.824}, "sites": [["Ag", "8b", 0.1386, 0.1679, 0], ["Ge", "4a", 0, 0.355, 0.4977], ["Te", "8b", 0.1633, 0.1932, 0.3988], ["S", "4a", 0, 0.3616, 0.8517]], "relaxed_in": "r²SCAN+rVV10", "starting_structure": "a calculated one from the Alexandria database"}, "ground_state": {"method": "r²SCAN+rVV10", "program": "our DFT code", "energy_above_hull_meV_per_atom": 59, "magnetic_order": "none"}, "notes_on_the_results": {"notes": ["VASP then ran DD-RSH-CAM on two of the defect's structures and on the perfect cell, with the atoms held. Those are the states that were stable in r²SCAN or might become so, and the hybrid hasn't tested any other charge. The valence-band top is the perfect cell's highest level, moved by r²SCAN's step from its k-point to the true top, and the gap of 0.8 eV is DD-RSH-CAM's by our DFT code. These values leave out spin–orbit coupling, which narrows the ground state's gap by 0.03 eV. DD-RSH-CAM's share of exact exchange falls from 100% at short range to 8% at long range, which is the inverse of the crystal's electronic permittivity, and is half way between at 0.4 Å.", "As the Fermi level rises through the gap, the defect's charge goes from 0 to −1. (0/−1) is shallow: no deeper state of its hole was found, and a hydrogen-like model with a calculated band mass of 0.75 free-electron masses binds it by roughly 0.052 eV. No positive state was found to be stable in the gap.", "Counting from the valence-band top, the study from r²SCAN+rVV10's energies, in HSE06's gap of 0.7 eV, has (0/−1) shallow, about 0.052 eV from the valence-band top by a hydrogen-like model.", "At a charge of −1, it has 1 Ge at 1.77 Å and 3 Ag at 2.22 to 2.25 Å, where Te had 1 Ge at 2.54 Å and 3 Ag at 2.75 to 2.87 Å, and lies 0.3 Å off the site, and 2 Ag atoms have moved 0.7 to 0.8 Å towards the defect's site.", "In DD-RSH-CAM some of the charge is in a band at a charge of 0, so that state is left out.", "At a charge of −1, DD-RSH-CAM leaves a force of 1.0 eV/Å, net of any in the perfect cell, on an atom, so that state might gain up to some tenths of an eV by relaxing.", "These further numbers aren't settled. A state at a charge of 0 isn't counted, since some of the charge is in a band. If it is counted, then by DD-RSH-CAM's own states, at 0 and −1, (0/−1) lies 0.03 eV inside the valence band. The energy of so spread a hole depends on the cell. At its one k-point, the perfect crystal's highest filled level lies 0.20 eV below the valence-band top, and the hole gains up to 0.14 eV by exchange with itself."]}, "run_times": {"this_property": ["Our DFT code, r²SCAN DFPT permittivity and Born charges with their ground state (12 atoms, 120 k-points, further k-points of its own for the field's response): 9.4 min on 4 vCPUs (Intel Xeon 6975P-C).", "Our DFT code, RPA@r²SCAN dielectric matrix at one q-point with its ground state (12 atoms, 4 k-points, 1,371 empty bands, 150 eV screening cutoff): 42 s on 16 vCPUs (AMD EPYC).", "Our DFT code, DD-RSH-CAM single point, 2 runs (12 atoms, 48 k-points): 1.9 to 4.0 min each on 16 vCPUs (AMD EPYC).", "Our DFT code, DD-RSH-CAM's screened stand-in single point with band energies (12 atoms, 48 k-points, bands at 5 k-points): 4.3 min on 16 vCPUs (AMD EPYC).", "Our DFT code, r²SCAN single point, 2 runs (12 atoms): 17 s (36 k-points) and 28 s (120 k-points) on 4 vCPUs (AMD EPYC).", "Our DFT code, r²SCAN single point with band energies, 2 runs (12 atoms, 72 k-points): 29 s (bands at 22 k-points) and 3.0 min (bands at 86 k-points) on 4 vCPUs (AMD EPYC).", "Our DFT code, HSE06 single point with band energies, 2 runs (12 atoms, 48 k-points): 3.8 min (bands at 4 k-points) and 3.8 min (bands at 5 k-points) on 16 vCPUs (AMD EPYC).", "Our DFT code, HSE06 single point (12 atoms, 48 k-points): 2.4 min on 16 vCPUs (AMD EPYC).", "Our DFT code, r²SCAN single point with band energies (12 atoms, 64 k-points, bands at 4 k-points): 19 s on 4 vCPUs (AMD EPYC).", "Our DFT code, r²SCAN DFPT permittivity and Born charges with their ground state (12 atoms, 36 k-points): 4.6 min on 16 vCPUs (AMD EPYC).", "Our DFT code, r²SCAN DFPT Γ-point phonons with their ground state (12 atoms, 36 k-points): 36 min on 16 vCPUs (AMD EPYC).", "pydefect, finite-size charge corrections, 8 runs: 2 s each on 4 vCPUs (Intel Xeon), summing to 16 s.", "Its runs, timed or not, include those on the perfect crystal, and the semilocal search for the defect's structures."]}}